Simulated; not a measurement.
{"formula": "LuCoIr2B2", "space_group": "Cmmm", "property": "electric field gradients and quadrupole couplings", "method": {"name": "r²SCAN", "program": "dft", "known_error": "These runs use's own PAW data, which differ from the ground state's."}, "notes": ["The gradients are for atoms at rest. Vzz is the tensor's principal value of largest size. A coupling is the size of eQVzz/h, for the isotope's tabulated quadrupole moment Q (Stone, IAEA, INDC(NDS)-0833, 2021).", "Spin–orbit coupling is left out, which can move the gradients at and beside Lu and Ir. In our tests it moved some heavy elements' by next to nothing, and Bi's in Bi₂Se₃ by over half."], "caution": "Some of these results are doubtful; see the notes after them.", "values": {"sites": {"Lu": {"Vzz_1e21_V_per_m2": 13.8, "asymmetry": 0.83, "isotope": "175Lu", "quadrupole_coupling_size_MHz": 1164, "highest_NQR_line_MHz": 231}, "Co": {"Vzz_1e21_V_per_m2": -1.28, "asymmetry": 0.46, "isotope": "59Co", "quadrupole_coupling_size_MHz": 13.0, "highest_NQR_line_MHz": 2.72}, "Ir": {"Vzz_1e21_V_per_m2": 21.3, "asymmetry": 0.51, "Vzz_axis": "along c", "isotope": "191Ir", "quadrupole_coupling_size_MHz": 420, "highest_NQR_line_MHz": 219}, "B": {"Vzz_1e21_V_per_m2": -0.36, "asymmetry": 0.12, "isotope": "11B", "quadrupole_coupling_size_MHz": 0.35, "highest_NQR_line_MHz": 0.176}}}, "structure": {"cell": {"a": 5.409, "b": 8.917, "c": 3.029}, "sites": [["Lu", "2a", 0, 0, 0], ["Co", "2c", 0.5, 0, 0.5], ["Ir", "4f", 0.25, 0.25, 0.5], ["B", "4i", 0, 0.3494, 0]], "relaxed_in": "r²SCAN", "starting_structure": "a calculated one, made by putting other elements into a structure from the Materials Project or the Crystallography Open Database and relaxing it with the learned potential PET-OMat"}, "ground_state": {"method": "r²SCAN", "program": "dft", "energy_above_hull_meV_per_atom": 0, "magnetic_order": "none"}, "notes_on_the_results": {"notes": ["By Löwdin's projections in the DFT code, Ir's d orbitals hold 7.84 electrons, and dxy + dx²−y² − (dxz + dyz)/2 − dz² is +0.11, with z along the axis of Vzz. These counts move charge from anions to cations, so they compare only between sites with like neighbours, and to about 0.03 electron. A positive imbalance makes Vzz more positive, but uneven p orbitals, which aren't counted, often outweigh it.", "The gradient at Ir is less sure than the known error says.", "At Lu, Co and B, a coarser mesh of k-points may change the gradient by up to a quarter, or by 0.04 × 10²¹ V/m² where it is small.", "Where the asymmetry is near 1, Vzz's sign and axis say little."]}, "run_times": {"this_property": ["r²SCAN single point with electric field gradients (6 atoms, 5,130 k-points): 57 s on 4 vCPUs (Intel Xeon).", "r²SCAN single point with electric field gradients on a coarser k-mesh as a check (6 atoms, 2,496 k-points): 46 s on 4 vCPUs (Intel Xeon).", "r²SCAN single point (6 atoms, 1,152 k-points): 47 s on 4 vCPUs (Intel Xeon).", "Together these used 10 vCPU-minutes."]}}